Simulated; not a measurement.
{"property": "XPS core-level shifts at a defect", "host": "rutile GeO₂", "formula": "GeO2", "space_group": "P4_2/mnm", "defect": "F on a site of O", "symbol": "F_O(+1)", "charge": 1, "series": ["Core-level shifts of the host's atoms around a guest on a site of O in rutile GeO₂"], "method": "Every value is calculated by DFT, and not measured, in the plane-wave PAW program VASP 6.6.1. The cell has 144 sites, on a lattice from r²SCAN in our DFT code, with one mean-value k-point, a cutoff of 410 eV, a finer grid for the density than usual and the PAW files F, Ge_d_GW and O. The start is the lowest state of this charge in an earlier search of many sites, shapes and spins, in r²SCAN and HSE06. Its relaxation is in the meta-GGA r²SCAN, as a closed shell. That state's bonds, charges and core levels are used to choose at most three atoms, within 5.5 Å of the defect. On that structure, r²SCAN, the screened hybrid HSE06 and the GGA PBEsol give each one's binding energy as the difference of two total energies (ΔSCF), without and with a whole core hole. Its electron leaves the cell, the valence electrons relax, and the atoms and the other core electrons are held. The hole has no spin, and there is no spin–orbit coupling. Such an energy holds a constant of the PAW file, so only its shift is given, from a reference in the same supercell. Our own code aligns each cell with the perfect one by its far atoms' core levels, and takes out the potential of a charged defect's images, as Kumagai and Oba's point charges (Phys. Rev. B 89, 195205) in the crystal's calculated static permittivity. Bader charges are from critic2, with the smooth valence density summed in the whole density's basins, so they can differ from all-electron ones. The warm-ups start from neutral atoms' density, which in a charged cell draws a harmless warning from VASP's mixer (BRMIX).", "definitions": "A positive shift is to a higher binding energy. It's that between two peaks of one sample, with one Fermi level, in the limit of few defects. A defect that moves the Fermi level also moves all the peaks together, which isn't counted. A charged defect's own potential is counted, with no screening by free carriers or by a nearby defect of the other sign. The initial-state part is from the Kohn–Sham core level in the ground state, and the screening part is the rest, which is negative where the electrons screen the hole better than at the reference. The final state is the one that an SCF with a closed shell reached, and there are no satellites, widths or intensities. Few atoms lie beside a dilute defect, so a shift doesn't show that its peak could be seen. A small v is a vacancy.", "lab_check": "This method missed its lab check, whose mark was a mean miss of 25%. On 36 shifts of a host's atom with one or two known bonds changed, r²SCAN's mean miss was 0.63 eV, or 56% of the measured shifts' mean size (59% in HSE06 and 52% in PBEsol). Of the 34 that were measured at 0.3 eV or more, it gave 33 the right sign and 1 almost no shift, but it gave the smaller shift of Si–H in silicon the wrong sign. All are lines of O, C, Si, Ge or As, so no metal's line was checked, and none was measured at a lone defect in a bulk crystal. They are of the same bond at a surface, at an interface or in a film, where its strain, screening and charge differ. Our shift was too large in 13 of the 14 where our defect was charged (mostly O–H), and too small in 15 of the 22 where it was neutral. On 6 shifts between two forms of a guest, mostly in heavily doped or implanted samples, r²SCAN's mean miss was 2.55 eV (89%), with every sign right. Most of that miss is from two shifts in SiO₂ between forms of opposite charge, which it made about 2.5 times too large.", "known_error": "In our tests in r²SCAN, a cell about twice as large moved 35 shifts at 16 charged defects by a mean 0.02 eV (1.5% of their mean size) and at most 0.08, and 12 shifts at 6 neutral ones by a mean 0.04 eV (6%) and at most 0.15, at a deep defect in silicon. A cutoff of 600 eV with harder PAW files for the light elements moved 20 shifts by a mean 0.01 eV (0.7%). Like atoms' core levels in the perfect cells differ by up to 0.04 eV, and mostly by under 0.01, so a shift of under 0.1 eV means little. Searching 61 defects again, with three times the random moves, found a lower state at 7 of their 183 stable charges (4%).", "notes": ["F's own line isn't given, as this defect is the reference for F's other forms in this crystal."], "lines": [{"line": "Ge 2p", "atom": "Ge3", "which": "the Ge whose bonds the defect changes most, or one of several such, which is on or near a site of its own, 2.0 Å from the nearest part of the defect", "neighbours_in_r²SCAN": "5 O at 1.81 to 1.88 Å and 1 F at 2.02 Å", "Bader_charge_in_r²SCAN_e": 2.59, "against": "the line of Ge in the perfect crystal", "shift_eV": {"r²SCAN": 0.73, "HSE06": 0.74, "PBEsol": 0.69}, "agreement_between_methods": "The three methods agree on the sign. They span 0.05 eV, or 7% of their mean size.", "parts_in_r²SCAN_eV": {"initial_state": 0.72, "screening": 0.01}, "alignment_and_images_included_in_r²SCAN_eV": 0.26, "reference_sites_in_r²SCAN": [{"neighbours": "6 O at 1.88 to 1.91 Å", "Bader_charge_e": 2.58}]}, {"line": "O 1s", "atom": "O5", "which": "of the O at and around the defect, the one with the largest initial-state shift, which is on or near a site of its own, 2.4 Å from the nearest part of the defect", "neighbours_in_r²SCAN": "3 Ge at 1.86 to 1.95 Å and 1 F at 2.40 Å", "Bader_charge_in_r²SCAN_e": -1.27, "against": "the line of O in the perfect crystal", "shift_eV": {"r²SCAN": 0.7, "HSE06": 0.72, "PBEsol": 0.68}, "agreement_between_methods": "The three methods agree on the sign. They span 0.04 eV, or 6% of their mean size.", "parts_in_r²SCAN_eV": {"initial_state": 0.7, "screening": 0.0}, "alignment_and_images_included_in_r²SCAN_eV": 0.26, "reference_sites_in_r²SCAN": [{"neighbours": "3 Ge at 1.88 to 1.91 Å", "Bader_charge_e": -1.29}]}], "structure_in_r²SCAN": {"shape": "One F lies on a 3-fold site of O, with 3 Ge at 2.01 to 2.07 Å and 1 O at 2.40 Å.", "largest_force_eV_per_Å": 0.02, "triplet_above_the_closed_shell_at_this_structure_and_k_point_eV": 3.25, "nearest_and_most_shifted_atoms": {"columns": "atom, x, y and z (Å from the defect's middle), Bader charge (e), and initial-state shift (eV; Ge 2p and O 1s) from its own site in the perfect crystal, or for one of the defect's own atoms from its reference", "rows": ["F1 0.000 0.000 0.000 -0.77 –", "Ge2 0.939 0.939 -1.514 +2.59 +0.72", "Ge3 0.940 0.940 1.515 +2.59 +0.72", "Ge4 -1.467 -1.466 0.000 +2.58 +0.57", "O5 1.699 1.699 0.000 -1.27 +0.70", "O6 -0.486 -2.182 -1.411 -1.28 +0.42", "O7 -0.485 -2.182 1.411 -1.28 +0.42", "O8 -2.182 -0.485 -1.411 -1.28 +0.42", "O9 -2.182 -0.485 1.411 -1.28 +0.42", "O10 2.186 -0.467 -1.428 -1.28 +0.43", "O11 -0.467 2.186 -1.428 -1.28 +0.43", "O12 2.186 -0.467 1.429 -1.28 +0.43", "O13 -0.467 2.186 1.429 -1.28 +0.43", "O14 0.024 0.024 -2.862 -1.28 +0.37", "O15 0.024 0.024 2.863 -1.28 +0.37", "O16 1.721 -2.681 0.000 -1.29 +0.24", "O17 1.746 1.746 -2.923 -1.29 +0.46", "O18 1.747 1.747 2.924 -1.29 +0.46", "O19 -2.740 -2.740 0.000 -1.30 +0.58"]}, "primitive_cell_Å": ["0.0000 0.0000 2.8701", "4.4116 0.0000 0.0000", "0.0000 4.4116 0.0000"], "supercell_matrix": [[3, 0, 2], [-3, 2, 0], [-3, 0, 2]], "nearest_image_Å": 12.3}, "run_times": ["r²SCAN relaxation in VASP, with core levels and a triplet's single point (144 atoms): 639 s on 16 vCPUs (AMD EPYC).", "r²SCAN relaxation of the perfect cell in VASP, with core levels (144 atoms): 446 s on 16 vCPUs (AMD EPYC).", "r²SCAN single point in VASP, and its Bader charges in critic2, 2 runs (144 atoms): 411 to 471 s each on 16 vCPUs (AMD EPYC).", "r²SCAN single points without a core hole and with each, in VASP, from a semilocal warm-up, 3 runs (144 atoms): 334 to 562 s each on 16 vCPUs (AMD EPYC, Intel Xeon).", "HSE06 single point without a core hole, in VASP, from a semilocal warm-up, 2 runs (144 atoms): 1,291 to 1,718 s each on 16 vCPUs (AMD EPYC, Intel Xeon).", "HSE06 single point with a core hole, in VASP, from a semilocal warm-up, 4 runs (144 atoms): 765 to 1,970 s each on 16 vCPUs (AMD EPYC, Intel Xeon).", "PBEsol single points without a core hole and with each, in VASP, from a semilocal warm-up, 3 runs (144 atoms): 226 to 453 s each on 16 vCPUs (AMD EPYC).", "PBEsol single point without a core hole, in VASP, from a semilocal warm-up (144 atoms): 263 s on 16 vCPUs (AMD EPYC)."]}